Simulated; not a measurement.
{"formula": "CuHf4N3", "space_group": "R-3m", "property": "orbital make-up of the electronic states", "method": {"name": "r²SCAN, with Löwdin's projections of the states", "program": "our DFT code", "known_error": "In our tests on 61 crystals, our DFT code and VASP agreed within 0.05 eV on a centre and 1 point on a share nine times in ten, but another choice of orbitals often changes a share by 10 to 60% of itself, and typically moves a centre by 0.1 eV, or by 0.3 for an early metal's d and 0.7 for a metal's p."}, "notes": ["Our DFT code projects the states on free atoms' orbitals, made orthogonal by Löwdin's method, and our own script averages over energy, so counts and shares are approximate.", "A shell's centre is the mean energy of the middle 80% of its filled states, over all its element's atoms, and its marks are the means around their 10% and 90% points. Its count includes its share of the bonds, so a formally empty shell has one too.", "What a shell has below the lowest energy that is counted, as in the 2s bands of N, O and F, is left out, so its count can be short.", "Energies are from the Fermi level, and states are counted down to −12 eV. A shell may have gaps between its marks, so its centre is a mean and needn't be a level. Weight in a distant band can pull a mark far out, and the centre too.", "Densities of states are of both spins, and are converged to about 5%, except beside narrow peaks and in dips. Those at the Fermi level are averaged over about 0.1 eV, so beside a steep edge they take in its tail.", "The rest of the states lies in shells that aren't named, such as most elements' outer s, or in no orbital, as between the atoms. Most metals' empty p shells aren't projected on, so their neighbours' counts and shares take in part of that weight.", "These states are calculated without spin–orbit coupling, which would split Hf 5d."], "structure": {"cell": {"a": 3.202, "c": 35.605}, "sites": [["Cu", "3a", 0, 0, 0], ["Hf", "6c", 0, 0, 0.1288], ["Hf", "6c", 0, 0, 0.3905], ["N", "3b", 0, 0, 0.5], ["N", "6c", 0, 0, 0.2394]], "relaxed_in": "r²SCAN", "starting_structure": "a calculated one, made by putting other elements into a structure from the Materials Project or the Crystallography Open Database and relaxing it with the learned potential PET-OMat"}, "values": {"filled_shells": {"Cu 3d": {"electrons_per_atom": 9.7, "centre_eV": -3.26, "lower_mark_eV": -3.8, "upper_mark_eV": -2.3}, "Hf 5d": {"electrons_per_atom": 2.6, "centre_eV": -3.83, "lower_mark_eV": -7.2, "upper_mark_eV": -0.6}, "N 2p": {"electrons_per_atom": 4.1, "centre_eV": -5.96, "lower_mark_eV": -7.6, "upper_mark_eV": -4.1}}, "states_at_the_fermi_level_per_eV_per_atom": 0.25, "mean_states_per_eV_per_atom_in_ranges_from_the_fermi_level": {"−1.5 to 0 eV": 0.35, "−0.3 to 0 eV": 0.2, "0 to 0.3 eV": 0.36, "0 to 1.5 eV": 0.4}, "shares_at_the_fermi_level_percent": {"Hf 5d": 68, "N 2p": 13, "Cu 3d": 3, "the rest": 16}, "states_at_the_fermi_level_per_eV_per_atom_of_its_element": {"Cu 3d": 0.053, "Hf 5d": 0.35, "N 2p": 0.09}}, "ground_state": {"method": "r²SCAN", "program": "our DFT code", "energy_above_hull_meV_per_atom": 85, "magnetic_order": "none"}, "notes_on_the_results": {"notes": ["Within 1.5 eV of the Fermi level the density of states, per eV and atom and averaged over about 0.1 eV, is highest (0.50) at −0.80 eV. It stays above half of that from −2.08 to −0.28 eV, which reaches beyond those 1.5 eV. Within 1.5 eV of the Fermi level it is lowest (0.18) at −0.15 eV."]}, "run_times": {"this_property": ["Our DFT code, r²SCAN single point with density of states (8 atoms, 13×13×13 k-mesh, 24×24×24 k-mesh for the density of states): 41 s on 16 vCPUs (AMD EPYC)."]}}